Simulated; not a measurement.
{"formula": "AlP", "space_group": "F-43m", "property": "an insulator's quasiparticle gap, with spin–orbit coupling", "method": {"name": "G₀W₀ with spin–orbit coupling, starting from the crystal as relaxed in r²SCAN", "program": "dft", "run_in": "G₀W₀ from r²SCAN", "as_run": ["G₀W₀ from r²SCAN, by the DFT code, on the structure that r²SCAN relaxed in the DFT code, with the screening's full dependence on frequency and without phonons."], "in_general": "One step of many-body perturbation theory corrects the band edges, usually r²SCAN's. With elements beyond Ni, each then moves as spin–orbit coupling moves it in r²SCAN. Excitons and phonons are left out. On 23 heavy-atom crystals it missed measured gaps by 0.2 eV on average and 0.9 at worst, mostly too wide. Beyond those, CsF's was 0.8 too narrow. Copper's filled d levels make gaps about 1 eV too narrow, probably partly because our basis is incomplete. The DFT code calculates the quasiparticle levels, and r²SCAN's with and without the coupling. Our own scripts extrapolate the first in plane waves and k-points, interpolate them onto the crystal's denser bands, and add the coupling's effect.", "caveats": ["No parameter was fitted to measurement, but r²SCAN is G₀W₀'s usual start here because it came nearest to measured gaps in tests, which may have included this crystal."]}, "notes": ["G₀W₀ from r²SCAN, by the DFT code, on the structure that r²SCAN relaxed in the DFT code, with the screening's full dependence on frequency and without phonons."], "structure": {"cell": {"a": 5.479}, "sites": [["Al", "4a", 0, 0, 0], ["P", "4c", 0.25, 0.25, 0.25]], "relaxed_in": "r²SCAN", "starting_structure": "a measured one from the Crystallography Open Database"}, "values": {"band_gap_by_G₀W₀_in_eV": 2.65, "least_direct_gap_by_G₀W₀_in_eV": 4.46, "excess_of_the_least_direct_gap_over_the_band_gap_by_G₀W₀_in_eV": 1.81}, "notes_on_the_results": {"notes": ["Band gap by G₀W₀: 2.65 eV, indirect, from Γ to X. The least direct gap is 4.46 eV, at Γ. No atom is heavy enough for spin–orbit coupling to matter, so it wasn't calculated.", "In r²SCAN, G₀W₀'s two edge states lie 1.93 eV apart. With bare exact exchange in place of r²SCAN's exchange and correlation they would lie 7.4 eV apart, so screening takes back 4.7 eV. The quasiparticles' weights Z are 0.78 at the top and 0.80 at the bottom.", "Convergence: 512 k-points, with the screening and the empty bands cut off at 100 eV, give an unconverged 2.46 eV. Extrapolating the mesh, from 128 and 512 points, changes that by 0.00 eV. Extrapolating the basis, by runs with harder PAW files and cutoffs of up to 600 eV on a coarser mesh, changes it by +0.19 eV. The numerical error is about ±0.05 eV, mostly from the basis."], "on_the_method": {"caveats": ["The numerical error is about ±0.05 eV, mostly from the basis."], "uncertainty_of_the_calculation": {"band gap": "0.05 eV"}}}, "run_times": {"this_calculation": ["G₀W₀@r²SCAN quasiparticle energies with their ground state, 7 runs (2 atoms): from 2 s (2×2×2 k-mesh, 97 bands, 100 eV screening cutoff) to 2.3 min (2×2×2 k-mesh, 1,380 bands, 600 eV screening cutoff) on 4 vCPUs, summing to 4.5 min.", "r²SCAN single point with band energies, 2 runs (2 atoms, 6×6×6 k-mesh): 1 s (bands at 9 k-points) and 1 s (bands at 16 k-points) on 4 vCPUs (AMD EPYC).", "Together these used 18 vCPU-minutes."]}}